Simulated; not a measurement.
{"formula": "BaAuSi", "space_group": "P-6m2", "property": "Bader charges", "method": {"name": "r²SCAN, with Bader's analysis of the density", "program": "our DFT code", "known_error": "In our tests on over 100 crystals, our DFT code's and VASP's mean charges of an element differed by 0.01 e in the median, and by about 0.3 e at most, in perchlorates, where our DFT code's match a calculation with all the electrons."}, "notes": ["A Bader charge is not an oxidation state: in a salt it's usually smaller, and in an alloy it also counts how the atoms share the space.", "Our own script averages the atoms' charges, and gives any maximum of the density on a bond between two like atoms of a non-metal or metalloid to those atoms.", "Electrons between the atoms, as in an electride, count as an atom's unless the density has a maximum there.", "The values leave out spin–orbit coupling."], "caution": "The crystal's structure or ground state is in some doubt; see the notes after the results.", "values": {"mean_charges_e": {"Ba": 1.31, "Au": -1.18, "Si": -0.12}, "mean_basin_volumes_Å3": {"Ba": 27.6, "Au": 30.4, "Si": 23.6}}, "structure": {"cell": {"a": 4.332, "c": 5.023}, "sites": [["Ba", "1a", 0, 0, 0], ["Au", "1d", "1/3", "2/3", 0.5], ["Si", "1f", "2/3", "1/3", 0.5]], "relaxed_in": "r²SCAN", "starting_structure": "a calculated one from the Materials Project"}, "ground_state": {"method": "r²SCAN", "program": "our DFT code", "energy_above_hull_meV_per_atom": 48, "magnetic_order": "none"}, "notes_on_the_results": {"notes": ["The remaining notes are on the crystal's structure and ground state.", "Another structure of this formula, one from Alexandria in space group P2_13, lies 35 meV per atom below the crystal."]}, "run_times": {"this_property": ["Our DFT code, r²SCAN single point with Bader charges (3 atoms, 2,925 k-points): 33 s on 4 vCPUs (Intel Xeon)."]}}